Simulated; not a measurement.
{"formula": "NaHg6Tl", "space_group": "P4/mmm", "property": "relaxed structure and formation energy", "method": {"name": "r²SCAN", "program": "our DFT code", "known_error": "On alloys and other crystals with few anions or none in our tests, it missed measured formation enthalpies by 0.05 eV per atom and volumes by 1.5% on average. Its competing phases and elements may have used any of our builds. Put on one zero, their energies agreed within 0.13 meV per atom in nine of ten, but about one magnetic run in fifty ended in another state."}, "notes": ["A learned potential took the relaxation's first steps, and DFT finished it. No distortion of lower symmetry was looked for, except any that an order of spins or orbitals brings, so the crystal may be unstable against one.", "The values with spin–orbit coupling rest on a further run, with no atom moved. All the others leave it out. In our tests on six compounds, our DFT code and VASP differed by 0.01 eV per atom on average in the coupling's effect on the formation energy.", "The hull is built from a list of measured and predicted phases of these elements, in the same method. Most of those were relaxed by a learned potential and then loosely by DFT, which in a few left the potential's cell as it was.", "Without spin–orbit coupling, which lowers free atoms of Tl, Pb, Bi and Po, the cohesive energy is too high.", "The states at the Fermi level are averaged over about 0.1 eV.", "A label such as Hg1 counts that element's sites, in the structure's order.", "Our list of phases has no other structure of this formula, so none was compared."], "structure": {"cell": {"a": 6.791, "c": 4.522}, "sites": [["Na", "1a", 0, 0, 0], ["Hg", "2f", 0, 0.5, 0], ["Hg", "4k", 0.2398, 0.2398, 0.5], ["Tl", "1c", 0.5, 0.5, 0]], "relaxed_in": "r²SCAN", "before_relaxation": {"source": "a calculated one from the Alexandria database", "space_group": "P4/mmm", "cell": {"a": 6.878, "c": 4.533}, "sites": [["Na", "1a", 0, 0, 0], ["Hg", "2f", 0, 0.5, 0], ["Hg", "4k", 0.2413, 0.2413, 0.5], ["Tl", "1c", 0.5, 0.5, 0]]}}, "values": {"formation_energy_eV_per_atom": -0.12, "energy_above_hull_meV_per_atom": 8, "cohesive_energy_eV_per_atom": 0.86, "band_gap_eV": 0.0, "states_at_fermi_level_per_eV_per_atom": 0.3, "unenhanced_sommerfeld_coefficient_mJ_per_K2_per_mol_of_atoms": 0.7, "density_g_per_cm3": 11.39, "volume_Å3_per_atom": 26.07, "magnetic_order": "none", "formation_energy_with_spin_orbit_eV_per_atom": -0.104, "band_gap_with_spin_orbit_eV": 0.0, "states_at_fermi_level_with_spin_orbit_per_eV_per_atom": 0.31, "dimensions_of_bonding": 3, "is_polar": false, "nearest_neighbours_Å": {"Na–Hg": 3.23, "Hg–Hg": 3.26, "Hg–Tl": 3.37}, "neighbours": {"Na": "12 Hg (8 at 3.23 and 4 at 3.40 Å) [cuboctahedron]", "Hg1": "8 Hg at 3.30 Å, 2 Na at 3.40 Å and 2 Tl at 3.40 Å [cuboctahedron]", "Hg2": "2 Na at 3.23 Å, 8 Hg (2 at 3.26, 4 at 3.30 and 2 at 3.53 Å) and 2 Tl at 3.37 Å [cuboctahedron]", "Tl": "12 Hg (8 at 3.37 and 4 at 3.40 Å) [cuboctahedron]"}, "lowest_mixture_of_other_formulas": [{"formula": "NaHg3", "space_group": "P6_3/mmc", "share_of_atoms": 0.5, "formation_energy_eV_per_atom": -0.22, "structure_is_from": "the Materials Project"}, {"formula": "Hg3Tl", "space_group": "Pm-3m", "share_of_atoms": 0.5, "formation_energy_eV_per_atom": -0.036, "structure_is_from": "the Materials Project"}], "energy_above_that_mixture_meV_per_atom": 8}, "notes_on_the_results": {"notes": ["The formation energy is relative to bcc Na, solid Hg and hcp Tl.", "The relaxed crystal is itself among the listed phases, one from Alexandria.", "No lower state came from starting with parallel spins."]}, "run_times": {"relaxation_and_ground_state": ["The learned potential PET-MAD, first guess at the structure, which DFT may not use (8 atoms): 17 s on 4 vCPUs (AMD EPYC).", "Our DFT code, r²SCAN single point, 4 runs (8 atoms): from 9 s (144 k-points, light settings) to 16 s (144 k-points, spin-polarised, light settings) on 4 vCPUs (Intel Xeon), summing to 47 s.", "Our DFT code, r²SCAN relaxation (8 atoms, 180 k-points, 6 steps): 24 s on 4 vCPUs (Intel Xeon).", "Our DFT code, r²SCAN relaxation (8 atoms, 400 k-points, 7 steps): 14 s on 16 vCPUs (Intel Xeon).", "Our DFT code, r²SCAN single point with band energies (8 atoms, 192 k-points, bands at 128 k-points): 5 s on 16 vCPUs (AMD EPYC).", "Our DFT code, r²SCAN single point with density of states (8 atoms, 108 k-points, 864-point k-mesh for the density of states): 24 s on 4 vCPUs (Intel Xeon).", "Our DFT code, r²SCAN+SOC single point with density of states (8 atoms, 108 k-points, 864-point k-mesh for the density of states): 20 s on 16 vCPUs (Intel Xeon).", "Together these used 18 vCPU-minutes."]}}